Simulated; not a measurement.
{"formula": "AsTe", "space_group": "C2", "property": "lattice thermal conductivity", "of": {"temperature_K": 300}, "method": {"name": "harmonic phonons by finite displacements in r²SCAN+rVV10", "program": "Our DFT code for the forces and phonopy 4.13 for the interpolation, with our own scripts for the force constants and sums", "known_error": "In our tests of r²SCAN, 11 of 136 crystals with a measured structure had an imaginary mode, and in 7 crystals whose lowest mode was at 20i to 73i cm⁻¹, VASP's lay within 9 cm⁻¹ of it."}, "notes": ["Wavevectors q are in the reciprocal axes of the conventional cell.", "The values leave out spin–orbit coupling.", "The remaining notes are on the crystal's structure and ground state.", "Without spin–orbit coupling, a narrow gap in r²SCAN+rVV10 of a compound of Sb, Te, Hg or Tl can be too wide as well as too narrow."], "caution": "The crystal's structure or ground state is in some doubt; see the notes after the results.", "values": {"conductivity_W_per_m_K": null}, "structure": {"cell": {"a": 7.685, "b": 5.753, "c": 5.791, "beta": 90.57}, "sites": [["As", "4c", 0.1308, 0, 0.3764], ["Te", "4c", 0.1741, 0.4404, 0.2533]], "relaxed_in": "r²SCAN+rVV10", "starting_structure": "a calculated one from the Alexandria database"}, "ground_state": {"method": "r²SCAN+rVV10", "program": "our DFT code", "energy_above_hull_meV_per_atom": 98, "magnetic_order": "none"}, "notes_on_the_results": {"notes": ["No conductivity was calculated, since the Boltzmann equation needs every phonon to be real.", "There are imaginary modes at 1 of the 6 wavevectors that were calculated. The lowest calculated mode is 12i cm⁻¹ at the zone-boundary point q = (1, 0, 0). It has 66% of its kinetic energy on Te and 34% on As. So the crystal would probably distort at 0 K, unless zero-point motion prevents it. Heat can make such a structure stable, which harmonic phonons can't show. The interpolation between the waves goes down to 22i cm⁻¹, which may be its own error.", "The remaining notes are on the crystal's structure and ground state.", "The crystal's relaxation began in space group P1 with 4 atoms in the primitive cell, and ended within 0.03 Å of the higher symmetry of space group C2.", "Another structure of this formula, one built by analogy with a form of SbTe, in space group P-3m1, lies 61 meV per atom below the crystal."]}, "run_times": {"this_property": ["Our DFT code, r²SCAN+rVV10 single point (4 atoms, 480 k-points): 26 s on 4 vCPUs (Intel Xeon).", "Our DFT code, r²SCAN+rVV10 single point, 56 runs: from 10 s (4 atoms, 480 k-points) to 55 s (8 atoms, 240 k-points) on 16 vCPUs, summing to 25 min.", "Our DFT code, r²SCAN DFPT permittivity and Born charges with their ground state (4 atoms, 210 k-points, 448-point k-mesh for the density and further k-points of its own for the field's response): 93 s on 16 vCPUs (Intel Xeon).", "phonopy, phonon spectrum and thermal properties from given force constants (4 atoms): 1 s on 4 vCPUs (AMD EPYC).", "phonopy, phonon density of states from given force constants (4 atoms): 1 s on 4 vCPUs (AMD EPYC).", "Together these used 7.1 vCPU-hours."]}}